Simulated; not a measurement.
{"material": "P6₃/mmc BN(0001) on P4/mmm TiAl(101)", "what": "A dielectric film's permittivity, and the inverse capacitance of its ideal interface, calculated in r²SCAN+rVV10", "check_against_measurements": "The interface capacitance from this method failed its check against measurements, so it is only an ideal, abrupt interface's and shouldn't be taken for a real device's. On six measured capacitors it did worse than guessing, being about 60 m²/F too low for two of amorphous Al₂O₃, for which sapphire stood in, and from 7 too low to 9 too high for the others. The permittivities were far better than guessing, but also missed the bars that were set beforehand: the static one through a few crystals with soft modes, and the electronic one narrowly.", "cell": {"method": "Both lattices are from r²SCAN+rVV10 in VASP, and the electrode is strained to fit the film. This is the pair's smallest fit, whose faces needn't be those that would grow. The learned potential PET-MAD, with D3's dispersion, relaxed 32 placings and chose the endings and how the two lie. r²SCAN+rVV10 in our DFT code then relaxed the stack to 0.01 eV/Å, within any symmetry that it nearly had, and with the electrode's last 3 Å held where that potential left it. The DFT runs have no spin. It wasn't searched for unstable modes, and nothing tests whether the two would react.", "film": {"bulk_lattice_lengths_A": [2.502, 2.502, 6.471], "atoms": 128, "thickness_between_outer_atoms_A": 22.9, "plane_at_the_interface_before_relaxing": "8 B and 8 N"}, "electrode": {"bulk_lattice_lengths_A": [2.806, 2.806, 4.061], "atoms": 30, "thickness_between_outer_atoms_A": 9.2, "plane_at_the_interface_before_relaxing": "3 Ti and 3 Al", "strain_in_the_plane": "+3.0% and +1.4%"}, "shortest_distance_across": "3.62 Å, from the electrode's Al to the film's B"}, "definitions": "The permittivity is along the film's normal. For a film of thickness t, 1/C per area is t/(ε ε₀) plus this one interface's inverse capacitance, and a capacitor's other interface adds its own. t counts from where the film would begin if all its atoms had the density of its middle, and each Å by which that plane is moved into the film adds 11.29/ε m²/F. A negative value only means that the film acts thinner than t. The added oxide thickness is the same quantity in Å of SiO₂. The electrode's imperfect screening is included. A small part of that, the Fermi level's rise within its bands, was worked out from its levels outside the program. Here t counts from 1.98 Å above the electrode's highest atom. Our DFT code's own output counts t from the input's dielectric_boundary, midway between the two sides, and lacks that small part, so it prints another value.", "with_relaxed_ions": {"method": "r²SCAN+rVV10, on 5×3 k-points with 0.15 eV of Gaussian smearing. A charged sheet over the film draws in 3×10¹² electrons per cm², and the values come from a straight line through the potential's change in the film. The ions relax in its field, at 0 K, with the film free along its normal and in shear but clamped in its plane. Constant forces cancel those that the first relaxation left.", "program": "Our DFT code (PAW, 500 eV)", "known_error": "The permittivity was a median of 4% from measurements at room temperature, on 39 crystals, but four of the five measured above 30 came out 18 to 110% too high. The inverse capacitance failed its check, and in trials on about 40 stacks a thicker film, a tighter relaxation or an electrode's finer k-mesh moved it by up to 0.8 m²/F, but for one that then fell into another structure.", "errors_from_the_lines_bend_and_any_leak_alone": {"permittivity": 0.004, "inverse_capacitance_m2_per_F": 0.06}, "static_permittivity": 3.27, "inverse_interface_capacitance_m2_per_F": 1.5, "added_oxide_thickness_A": 0.5}, "with_frozen_ions": {"method": "r²SCAN+rVV10, on 5×3 k-points with 0.15 eV of Gaussian smearing. A charged sheet over the film draws in 3×10¹² electrons per cm², and the values come from a straight line through the potential's change in the film. The ions are frozen.", "program": "Our DFT code (PAW, 500 eV)", "known_error": "The permittivity was 5% too high on average, against 36 measured crystals. This inverse capacitance wasn't compared with measurements. A k-mesh twice as fine moved it by up to 0.3 m²/F on ten electrodes. VASP repeated it within 0.5 on five of the six stacks that had a value in both codes.", "errors_from_the_lines_bend_and_any_leak_alone": {"permittivity": 0.002, "inverse_capacitance_m2_per_F": 0.05}, "electronic_permittivity": 2.74, "inverse_interface_capacitance_m2_per_F": 3.3, "added_oxide_thickness_A": 1.1}, "bulk_crystal": {"method": "The dielectric response of the film's bulk crystal in r²SCAN+rVV10, along the film's normal, at 0 K and in a fixed cell", "program": "our DFT code", "known_error": "Against measurements, the electronic value was 5% too high on average (41 crystals). The static one was a median of 5% off (43), but up to 60% too high where a mode is soft, and over three times too high in rutile.", "pressure_at_this_lattice_GPa": -0.4, "static_permittivity": 3.34, "electronic_permittivity": 2.77}, "structure": {"about": "As relaxed above. The first 128 atoms are the film's.", "cell_in_the_plane_A": [[5.005, 0.0], [0.0, 8.668]], "symbols": "B N B N B N B N B N B N B N B N B N B N B N B N B N B N B N B N B N B N B N B N B N B N B N B N B N B N B N B N B N B N B N B N B N B N B N B N B N B N B N B N B N B N B N B N B N B N B N B N B N B N B N B N B N B N B N B N B N B N B N B N B N B N B N B N Ti Al Ti Al Ti Al Ti Al Ti Al Ti Al Ti Al Ti Al Ti Al Ti Al Ti Al Ti Al Ti Al Ti Al Ti Al", "positions_A": "0.03 1.41 41.72; 1.28 0.68 41.72; 1.28 0.68 38.43; 5.04 1.41 38.43; 0.03 1.41 35.17; 1.28 0.68 35.17; 1.28 0.68 31.90; 0.03 1.41 31.90; 0.03 1.41 28.64; 1.28 0.68 28.64; 1.28 0.68 25.38; 0.03 1.41 25.38; 0.03 1.41 22.12; 1.29 0.69 22.12; 1.28 0.69 18.87; 0.03 1.41 18.86; 2.53 1.41 41.72; 3.79 0.68 41.72; 3.79 0.68 38.43; 2.53 1.41 38.43; 2.53 1.41 35.17; 3.79 0.68 35.17; 3.79 0.68 31.90; 2.54 1.41 31.90; 2.54 1.41 28.64; 3.79 0.68 28.64; 3.79 0.68 25.38; 2.54 1.41 25.38; 2.54 1.41 22.12; 3.79 0.69 22.12; 3.79 0.69 18.87; 2.54 1.41 18.85; 1.28 3.57 41.72; 2.53 2.85 41.72; 2.53 2.85 38.43; 1.28 3.57 38.43; 1.28 3.57 35.17; 2.53 2.85 35.17; 2.54 2.85 31.90; 1.28 3.57 31.90; 1.28 3.57 28.64; 2.54 2.85 28.64; 2.54 2.85 25.38; 1.28 3.57 25.38; 1.29 3.57 22.12; 2.54 2.85 22.12; 2.53 2.85 18.82; 1.29 3.58 18.84; 0.03 5.74 41.72; 1.28 5.02 41.72; 1.28 5.02 38.43; 5.04 5.74 38.43; 0.03 5.74 35.17; 1.28 5.02 35.17; 1.28 5.02 31.90; 0.03 5.74 31.90; 0.03 5.74 28.64; 1.28 5.02 28.64; 1.28 5.02 25.38; 0.03 5.74 25.38; 0.03 5.74 22.12; 1.29 5.02 22.12; 1.28 5.02 18.84; 0.03 5.74 18.86; 3.79 3.57 41.72; 0.03 2.85 41.72; 5.04 2.85 38.43; 3.79 3.57 38.43; 3.79 3.57 35.17; 5.04 2.85 35.17; 5.04 2.85 31.90; 3.79 3.57 31.90; 3.79 3.57 28.64; 5.04 2.85 28.64; 5.04 2.85 25.38; 3.79 3.57 25.38; 3.79 3.57 22.12; 0.03 2.85 22.12; 0.04 2.85 18.82; 3.79 3.58 18.78; 2.53 5.74 41.72; 3.79 5.02 41.72; 3.79 5.02 38.43; 2.53 5.74 38.43; 2.53 5.74 35.17; 3.79 5.02 35.17; 3.79 5.02 31.90; 2.54 5.74 31.90; 2.54 5.74 28.64; 3.79 5.02 28.64; 3.79 5.02 25.38; 2.54 5.74 25.38; 2.54 5.74 22.12; 3.79 5.02 22.12; 3.79 5.02 18.82; 2.54 5.74 18.85; 1.28 7.91 41.72; 2.53 7.19 41.72; 2.53 7.19 38.43; 1.28 7.91 38.43; 1.28 7.91 35.17; 2.53 7.19 35.17; 2.54 7.19 31.90; 1.28 7.91 31.90; 1.28 7.91 28.64; 2.54 7.19 28.64; 2.54 7.19 25.38; 1.28 7.91 25.38; 1.29 7.91 22.12; 2.54 7.19 22.12; 2.53 7.19 18.88; 1.29 7.91 18.90; 3.79 7.91 41.72; 0.03 7.19 41.72; 5.04 7.19 38.43; 3.79 7.91 38.43; 3.79 7.91 35.17; 5.04 7.19 35.17; 5.04 7.19 31.90; 3.79 7.91 31.90; 3.79 7.91 28.64; 5.04 7.19 28.64; 5.04 7.19 25.38; 3.79 7.91 25.38; 3.79 7.91 22.12; 0.03 7.19 22.12; 0.04 7.19 18.88; 3.79 7.91 18.87; 2.45 3.59 6.11; 4.98 5.03 6.00; 4.07 3.59 8.36; 1.57 5.04 8.34; 0.67 3.59 10.63; 3.17 5.04 10.63; 2.27 3.59 12.91; 4.77 5.04 12.93; 3.86 3.59 15.15; 1.33 5.04 15.23; 2.45 6.48 6.11; 4.98 7.92 6.00; 4.07 6.48 8.36; 1.57 7.93 8.34; 0.67 6.48 10.63; 3.17 7.93 10.63; 2.27 6.48 12.91; 4.77 7.93 12.93; 3.86 6.48 15.14; 1.33 7.93 15.24; 2.45 0.70 6.11; 4.98 2.14 6.00; 4.07 0.70 8.36; 1.57 2.15 8.34; 0.67 0.70 10.63; 3.17 2.15 10.63; 2.27 0.70 12.91; 4.77 2.15 12.93; 3.86 0.70 15.14; 1.33 2.15 15.23"}, "run_times": ["structure search with the learned potential PET-MAD and D3 (158 atoms): 1,103 s on 16 vCPUs (AMD EPYC).", "r²SCAN+rVV10 relaxation of the stack in our DFT code (158 atoms): 208 s on 32 vCPUs (AMD EPYC).", "r²SCAN+rVV10 gating of the stack with frozen ions in our DFT code (158 atoms): 482 s on 16 vCPUs (AMD EPYC).", "r²SCAN+rVV10 gating of the stack with relaxed ions in our DFT code (158 atoms): 618 s on 32 vCPUs (AMD EPYC).", "r²SCAN+rVV10 dielectric response of the bulk crystal in our DFT code (4 atoms): 15 s on 16 vCPUs (AMD EPYC)."]}